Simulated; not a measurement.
{"material": "amorphous SiO₂/largely crystalline HfO₂ with an oxide layer of 75% Sc and 25% Ba", "family": "dipole layers between amorphous silica and largely crystalline hafnia", "design": {"dopant": "Ba", "codopant": "Sc", "share": 75}, "added_cations_1e14_per_cm2": {"Ba": 1.81, "Sc": 5.44}, "method": "Learned potentials made this structure. NEP89 quenched the two films, and PET-MAD relaxed them, and then, with every mass set to 25 u, melted the middle of the stack at 5000 K, held it at 3200 K for 4.5 ps, cooled it to 1400 K in 9 ps and then to 100 K, and relaxed it. r²SCAN at 500 eV (PAW, Γ point, dipole correction) then relaxed it for up to 12 steps, towards 0.12 eV/Å. Atoms tagged 0 stayed where the potentials put them, and those tagged 2 moved as one body. The undoped stacks' and crystalline oxides' values were calculated beforehand in the DFT code, with the same PAW files. A threshold shift is the vacuum step of a blank, which is the same stack with a layer of HfO₂, less this stack's.", "check_against_measurements": "This method missed its check: for six elements, differences between mean shifts were 0.32 V off, where 0.25 was allowed and predicting no change gives 0.44. That supports a large change's direction, and not its size. The other quantities are unchecked. No measured shift was compared for Ba. Measured with Sc alone, in other stacks: −0.05 V for a whole film of its oxide, with fixed charge taken out (Adachi et al., ECS Transactions 11(4), 157, 2007).", "limits": "There is no silicon channel, gate metal or fixed charge, and the layer was put at the interface by hand. The potentials have no explicit long-range electrostatics. PET-MAD's energies favour large dipoles more than r²SCAN's do, so it probably exaggerates differences between layers. The slab's free faces can set its gap. The melt's height is fixed by an assumed volume for each oxide, which the added thickness mostly repeats.", "note": "This is one small glass. Its step scatters from glass to glass by 0.6 to 1.2 V, depending on the layer, so only the mean of many is a prediction. A state's shares are as the DFT code divides it among the atoms, and another division would give other shares.", "zero_of_the_shifts": "The blank only adds HfO₂ to HfO₂, which should shift nothing, yet its vacuum step lies 0.26 ± 0.05 V from that of the stack with no layer, for an unknown cause. So the zero of these shifts is unsure by about that much, and those from the blank were mostly more negative than the measured ones.", "threshold_shift_of_all_cells_V": {"mean": -0.555, "standard_error": 0.081, "cells": 128, "mean_from_the_stack_with_no_layer": -0.291}, "r2SCAN": {"vacuum_step_hafnia_less_silica_eV": -1.038, "slab_gap_eV": 4.253, "highest_filled_state_shares": {"Si": 0.0, "O": 0.93, "Hf": 0.04, "Sc": 0.02, "Ba": 0.0}, "lowest_empty_state_shares": {"Si": 0.0, "O": 0.28, "Hf": 0.16, "Sc": 0.56, "Ba": 0.0}, "threshold_shift_V": -1.104, "largest_force_left_eV_per_angstrom": 0.086, "dopants": {"Ba": {"effective_coordination_number": 7.67, "oxygen_bond_angstrom": 2.82, "share_of_its_oxygens_on_Si": 0.44, "share_of_its_oxygens_on_Hf": 0.69}, "Sc": {"effective_coordination_number": 5.07, "oxygen_bond_angstrom": 2.091, "share_of_its_oxygens_on_Si": 0.36, "share_of_its_oxygens_on_Hf": 0.8}}, "Si_O_Si_bridges": 41, "oxygens_on_one_Si": 14, "O_O_bonds": 0}, "structure_from_the_learned_potentials": {"cell_angstrom": [10.5, 10.5, 29.0], "elements": "Si Si O O O Si O Si Si O O Si O O Si O O O O O O Si O O Si Si Si Si O O O Si O O O O Si O Si O O O O O Si O O O Si O O Si O Si O O Si O O O Si O Si O O O O O Si O Si O Hf O Hf O O O O O O O O O Hf Hf Hf Hf O O O O O O O Hf Hf Hf O O O O O Hf Hf O O O O Hf O Hf O O O Hf O Hf Hf O Hf O O Hf O O O O Hf Hf Hf O Hf O O O O O Hf O Hf O O O O Sc Ba O O Sc Sc O O O O O O Sc Ba O O Sc Sc", "tags": "1101001110111000010010110100001001100010000000110111110001011111001110111111111111212121212221121122212222212222121221221212122121211121211112221111111111111111111", "positions_angstrom": [[9.472, 4.785, 12.24], [5.803, 7.515, 9.635], [6.332, 1.3, 5.22], [2.929, 5.42, 12.77], [5.314, 8.679, 8.427], [4.929, 1.329, 6.074], [4.758, 1.844, 11.358], [8.378, 2.893, 10.182], [10.475, 0.001, 11.883], [9.841, 3.925, 6.947], [7.171, 2.67, 11.249], [6.556, 0.953, 14.712], [1.715, 3.463, 11.522], [1.359, 10.039, 5.467], [8.41, 9.022, 7.414], [3.289, 8.158, 5.647], [5.456, 6.79, 6.443], [9.491, 3.687, 11.028], [3.045, 9.826, 7.66], [9.927, 9.384, 6.985], [4.515, 6.607, 10.043], [8.284, 3.799, 7.409], [2.609, 1.662, 9.949], [8.198, 0.797, 14.978], [10.483, 0.13, 6.112], [7.052, 6.936, 12.498], [7.74, 1.018, 5.994], [6.879, 6.454, 7.138], [4.402, 2.863, 6.154], [0.426, 1.409, 6.982], [0.334, 1.287, 11.014], [3.821, 6.833, 6.426], [3.861, 0.31, 5.383], [0.097, 0.779, 16.156], [2.275, 1.923, 17.567], [8.003, 7.577, 6.809], [0.567, 2.962, 7.373], [3.082, 6.84, 7.904], [1.247, 2.42, 10.345], [7.867, 2.301, 6.981], [8.279, 9.181, 9.006], [9.19, 0.723, 5.241], [6.716, 6.516, 8.757], [3.444, 5.372, 5.8], [4.472, 10.071, 8.433], [1.948, 3.514, 6.799], [6.461, 0.82, 13.074], [4.125, 10.174, 10.016], [2.856, 9.693, 6.029], [5.733, 6.222, 13.124], [8.668, 1.392, 9.56], [3.448, 5.827, 9.105], [6.594, 7.738, 11.085], [1.657, 1.283, 16.181], [8.104, 3.951, 9.0], [0.556, 2.949, 8.991], [3.469, 4.04, 6.749], [8.98, 10.012, 11.425], [7.447, 10.14, 6.776], [8.202, 5.802, 12.157], [6.282, 1.365, 11.577], [2.955, 0.42, 12.423], [1.829, 5.111, 11.634], [0.351, 5.642, 12.049], [3.98, 4.497, 8.254], [5.157, 0.792, 7.607], [2.217, 5.533, 10.107], [6.649, 0.174, 10.536], [3.523, 0.809, 10.976], [7.414, 4.981, 6.713], [8.174, 10.408, 10.068], [7.707, 7.88, 13.719], [7.246, 7.134, 16.069], [0.354, 8.537, 14.65], [7.664, 8.546, 19.57], [6.926, 5.198, 16.447], [0.734, 8.128, 18.142], [0.424, 3.691, 17.86], [7.2, 7.47, 18.016], [10.361, 0.548, 18.661], [5.733, 8.263, 20.162], [7.906, 10.378, 19.072], [2.357, 9.594, 23.771], [9.571, 8.313, 20.179], [2.354, 2.91, 22.246], [3.924, 1.982, 19.298], [5.854, 8.159, 22.252], [4.095, 6.334, 14.259], [4.105, 6.756, 21.766], [5.688, 2.821, 20.149], [9.356, 9.59, 23.776], [7.604, 9.278, 21.959], [2.354, 1.534, 23.718], [7.441, 3.907, 18.58], [5.915, 2.388, 15.074], [4.107, 0.245, 23.343], [0.964, 6.58, 19.528], [9.855, 2.302, 14.74], [2.355, 6.785, 23.721], [0.605, 9.278, 21.956], [0.608, 6.757, 21.765], [4.372, 3.448, 17.865], [0.605, 4.028, 21.953], [5.855, 2.911, 22.246], [7.606, 0.244, 23.344], [2.352, 4.343, 23.772], [7.603, 6.758, 21.765], [7.24, 1.634, 17.513], [4.104, 1.507, 21.762], [7.605, 5.494, 23.345], [0.607, 1.506, 21.76], [9.355, 2.91, 22.246], [9.305, 2.677, 20.069], [5.856, 4.339, 23.775], [8.93, 3.151, 16.187], [4.104, 5.494, 23.347], [7.606, 1.506, 21.761], [0.214, 7.468, 16.313], [0.606, 5.494, 23.344], [9.355, 6.781, 23.719], [0.622, 2.285, 19.259], [4.105, 4.028, 21.958], [2.288, 8.162, 20.179], [9.355, 8.16, 22.25], [2.327, 2.946, 20.132], [4.108, 9.28, 21.954], [9.355, 1.53, 23.714], [9.807, 5.799, 18.962], [2.356, 8.161, 22.249], [4.01, 9.34, 19.507], [0.606, 0.245, 23.342], [2.62, 0.202, 15.429], [2.361, 4.368, 17.06], [3.207, 8.153, 14.309], [5.854, 9.588, 23.78], [2.499, 0.26, 19.632], [9.356, 4.341, 23.773], [5.125, 0.433, 19.127], [7.429, 1.99, 19.486], [1.405, 5.927, 16.256], [8.978, 4.667, 17.516], [5.856, 1.528, 23.713], [7.606, 4.028, 21.956], [5.852, 6.78, 23.721], [1.42, 2.656, 15.237], [6.241, 3.348, 16.819], [3.615, 2.783, 13.692], [8.721, 8.897, 16.224], [3.714, 4.79, 15.508], [0.768, 9.607, 19.664], [4.238, 9.144, 15.871], [9.172, 6.248, 16.168], [3.887, 8.677, 17.723], [5.814, 10.222, 15.407], [10.317, 0.498, 13.449], [9.538, 3.835, 13.545], [5.308, 7.375, 15.616], [8.773, 0.318, 17.166], [5.194, 5.582, 19.404], [0.938, 9.245, 11.929], [2.452, 5.5, 18.742], [9.045, 9.373, 14.287], [1.915, 9.526, 13.634]]}, "structure_after_r2SCAN": {"cell_angstrom": [10.5, 10.5, 29.0], "elements": "Si Si O O O Si O Si Si O O Si O O Si O O O O O O Si O O Si Si Si Si O O O Si O O O O Si O Si O O O O O Si O O O Si O O Si O Si O O Si O O O Si O Si O O O O O Si O Si O Hf O Hf O O O O O O O O O Hf Hf Hf Hf O O O O O O O Hf Hf Hf O O O O O Hf Hf O O O O Hf O Hf O O O Hf O Hf Hf O Hf O O Hf O O O O Hf Hf Hf O Hf O O O O O Hf O Hf O O O O Sc Ba O O Sc Sc O O O O O O Sc Ba O O Sc Sc", "tags": "1101001110111000010010110100001001100010000000110111110001011111001110111111111111212121212221121122212222212222121221221212122121211121211112221111111111111111111", "positions_angstrom": [[9.429, 4.848, 12.189], [5.783, 7.515, 9.613], [6.332, 1.3, 5.22], [2.868, 5.475, 12.708], [5.314, 8.679, 8.427], [4.929, 1.329, 6.074], [4.751, 1.891, 11.268], [8.386, 2.892, 10.176], [10.464, 0.023, 11.791], [9.841, 3.925, 6.947], [7.183, 2.657, 11.244], [6.478, 1.005, 14.585], [1.673, 3.497, 11.501], [1.359, 10.039, 5.467], [8.41, 9.022, 7.414], [3.289, 8.158, 5.647], [5.456, 6.79, 6.443], [9.481, 3.686, 11.04], [3.045, 9.826, 7.66], [9.927, 9.384, 6.985], [4.51, 6.593, 10.03], [8.284, 3.799, 7.409], [2.635, 1.728, 9.884], [8.131, 0.901, 14.804], [10.483, 0.13, 6.112], [6.998, 6.949, 12.425], [7.74, 1.018, 5.994], [6.879, 6.454, 7.138], [4.402, 2.863, 6.154], [0.426, 1.409, 6.982], [0.342, 1.295, 10.928], [3.821, 6.833, 6.426], [3.861, 0.31, 5.383], [0.033, 0.782, 15.976], [2.151, 1.946, 17.427], [8.003, 7.577, 6.809], [0.567, 2.962, 7.373], [3.082, 6.84, 7.904], [1.264, 2.439, 10.32], [7.867, 2.301, 6.981], [8.279, 9.181, 9.006], [9.19, 0.723, 5.241], [6.716, 6.516, 8.757], [3.444, 5.372, 5.8], [4.472, 10.071, 8.433], [1.948, 3.514, 6.799], [6.384, 0.734, 12.965], [4.097, 10.178, 10.005], [2.856, 9.693, 6.029], [5.679, 6.241, 13.049], [8.673, 1.403, 9.528], [3.441, 5.824, 9.096], [6.557, 7.79, 11.048], [1.575, 1.311, 16.032], [8.104, 3.951, 9.0], [0.556, 2.949, 8.991], [3.469, 4.04, 6.749], [8.944, 10.048, 11.397], [7.447, 10.14, 6.776], [8.142, 5.827, 12.06], [6.252, 1.367, 11.502], [2.913, 0.498, 12.352], [1.774, 5.152, 11.58], [0.3, 5.705, 11.963], [3.98, 4.497, 8.254], [5.157, 0.792, 7.607], [2.179, 5.544, 10.055], [6.616, 0.198, 10.436], [3.515, 0.855, 10.919], [7.414, 4.981, 6.713], [8.153, 10.429, 10.03], [7.645, 7.89, 13.638], [7.201, 7.21, 15.86], [0.267, 8.594, 14.455], [7.432, 8.662, 19.332], [6.912, 5.246, 16.151], [0.537, 8.128, 17.932], [0.344, 3.792, 17.699], [7.066, 7.512, 17.819], [10.13, 0.641, 18.456], [5.503, 8.39, 19.928], [7.667, 10.49, 18.819], [2.116, 9.74, 23.54], [9.333, 8.44, 19.944], [2.114, 3.056, 22.014], [3.699, 2.063, 19.125], [5.614, 8.304, 22.02], [4.044, 6.38, 14.19], [3.864, 6.901, 21.534], [5.469, 2.927, 19.929], [9.116, 9.736, 23.544], [7.364, 9.423, 21.727], [2.114, 1.679, 23.487], [7.194, 4.017, 18.333], [5.822, 2.451, 14.85], [3.866, 0.39, 23.112], [0.768, 6.626, 19.351], [9.808, 2.354, 14.614], [2.115, 6.93, 23.489], [0.364, 9.423, 21.724], [0.367, 6.902, 21.533], [4.155, 3.564, 17.703], [0.364, 4.173, 21.721], [5.614, 3.056, 22.014], [7.366, 0.389, 23.113], [2.112, 4.488, 23.541], [7.363, 6.903, 21.534], [6.992, 1.763, 17.273], [3.863, 1.652, 21.53], [7.365, 5.639, 23.113], [0.367, 1.651, 21.528], [9.115, 3.055, 22.014], [9.076, 2.793, 19.815], [5.616, 4.484, 23.543], [8.932, 3.083, 16.148], [3.864, 5.64, 23.115], [7.366, 1.651, 21.53], [0.203, 7.472, 16.081], [0.365, 5.639, 23.112], [9.115, 6.926, 23.487], [0.418, 2.356, 19.088], [3.865, 4.174, 21.726], [2.051, 8.261, 19.959], [9.115, 8.305, 22.018], [2.113, 3.074, 19.925], [3.868, 9.426, 21.723], [9.115, 1.675, 23.483], [9.621, 5.796, 18.836], [2.116, 8.306, 22.017], [3.764, 9.432, 19.304], [0.366, 0.39, 23.11], [2.57, 0.254, 15.293], [2.257, 4.421, 16.924], [3.146, 8.203, 14.205], [5.614, 9.734, 23.548], [2.243, 0.349, 19.474], [9.115, 4.486, 23.541], [4.88, 0.515, 18.907], [7.193, 2.102, 19.239], [1.447, 5.989, 15.956], [8.82, 4.711, 17.344], [5.616, 1.674, 23.481], [7.365, 4.174, 21.724], [5.612, 6.925, 23.489], [1.358, 2.706, 15.112], [5.993, 3.501, 16.581], [3.537, 2.867, 13.571], [8.6, 8.994, 16.037], [3.771, 4.798, 15.402], [0.526, 9.661, 19.412], [4.172, 9.212, 15.735], [9.141, 6.302, 16.041], [3.636, 8.738, 17.536], [5.791, 10.287, 15.348], [10.309, 0.551, 13.339], [9.493, 3.977, 13.543], [5.238, 7.446, 15.513], [8.597, 0.456, 16.959], [5.036, 5.692, 19.227], [0.93, 9.275, 11.798], [2.29, 5.616, 18.558], [8.974, 9.453, 14.137], [1.874, 9.571, 13.525]]}, "run_times": ["melt and quench of 2 cells with the learned potential PET-MAD, 64 runs (163 atoms): 2,089 to 5,390 s each on 4 vCPUs (AMD EPYC, Intel Xeon).", "r²SCAN relaxation, 128 runs (163 atoms): 116 to 1,160 s each on 16 vCPUs (AMD EPYC, Intel Xeon).", "HSE06 single point, 4 runs (163 atoms): 442 to 1,558 s each on 16 vCPUs (AMD EPYC, Intel Xeon)."]}